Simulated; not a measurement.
{"formula": "Hg2AsF3", "space_group": "P-1", "property": "Bader charges", "method": {"name": "r²SCAN+rVV10, with Bader's analysis of the density", "program": "our DFT code", "known_error": "In our tests on over 100 crystals, our DFT code's and VASP's mean charges of an element differed by 0.01 e in the median, and by about 0.3 e at most, in perchlorates, where our DFT code's match a calculation with all the electrons."}, "notes": ["A Bader charge is not an oxidation state: in a salt it's usually smaller, and in an alloy it also counts how the atoms share the space.", "Our own script averages the atoms' charges, and gives any maximum of the density on a bond between two like atoms of a non-metal or metalloid to those atoms.", "The values leave out spin–orbit coupling.", "The remaining notes are on the crystal's structure and ground state.", "With spin–orbit coupling a gap in r²SCAN+rVV10 is usually too narrow, so it needn't be nearer the real one than the gap without."], "caution": "The crystal's structure or ground state is in some doubt; see the notes after the results.", "structure": {"cell": {"a": 4.852, "b": 7.09, "c": 7.468, "alpha": 75.06, "beta": 82.37, "gamma": 90.65}, "sites": [["Hg", "2i", 0.2308, 0.1067, 0.0633], ["Hg", "2i", 0.2388, 0.6122, 0.0691], ["As", "2i", 0.3039, 0.2592, 0.4612], ["F", "2i", 0.0516, 0.7967, 0.5127], ["F", "2i", 0.2565, 0.4185, 0.6054], ["F", "2i", 0.3577, 0.0636, 0.6488]], "relaxed_in": "r²SCAN+rVV10", "starting_structure": "a calculated one from the Alexandria database"}, "values": {"mean_charges_e": {"Hg": 0.05, "As": 2.01, "F": -0.7}, "mean_basin_volumes_Å3": {"Hg": 31.3, "As": 15.6, "F": 14.9}}, "ground_state": {"method": "r²SCAN+rVV10", "program": "our DFT code", "energy_above_hull_meV_per_atom": 86, "magnetic_order": "none"}, "notes_on_the_results": {"notes": ["The remaining notes are on the crystal's structure and ground state.", "At its size, the gap in r²SCAN+rVV10 is typically 20 to 40% too narrow, by our tests, and can be under half the real one."]}, "run_times": {"this_property": ["Our DFT code, r²SCAN+rVV10 single point with Bader charges (12 atoms, 160 k-points): 25 s on 16 vCPUs (Intel Xeon)."]}}